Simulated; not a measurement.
{"formula": "Sc4Ta2C3S3", "space_group": "C2/c", "property": "relaxed structure and formation energy", "method": {"name": "r²SCAN", "program": "dft", "known_error": "On compounds other than oxides and halides in our tests, it missed measured formation enthalpies by 0.06 eV per atom and volumes by 1.6% on average. Its competing phases and elements may have used any of our builds. Put on one zero, their energies agreed within 0.13 meV per atom in nine of ten, but about one magnetic run in fifty ended in another state."}, "notes": ["A learned potential took the relaxation's first steps, and DFT finished it. No distortion of lower symmetry was looked for, except any that an order of spins or orbitals brings, so the crystal may be unstable against one.", "The values with spin–orbit coupling rest on a further run, with no atom moved. All the others leave it out.", "The hull is built from a list of measured and predicted phases of these elements, in the same method. Most of those were relaxed by a learned potential and then loosely by DFT, which in a few left the potential's cell as it was.", "In our tests the cohesive energies of 22 transition metals missed by 0.4 eV per atom on average, and a compound carries its elements' errors in proportion.", "The states at the Fermi level are averaged over about 0.1 eV.", "A label such as Sc1 counts that element's sites, in the structure's order.", "Our list of phases has no other structure of this formula, so none was compared."], "structure": {"cell": {"a": 10.067, "b": 5.832, "c": 12.268, "beta": 105.96}, "sites": [["Sc", "8f", 0.1182, 0.0749, 0.1047], ["Sc", "8f", 0.2108, 0.0886, 0.3951], ["Ta", "8f", 0.0565, 0.413, 0.9085], ["C", "4c", 0.25, 0.25, 0], ["C", "8f", 0.0791, 0.2628, 0.4998], ["S", "4e", 0, 0.903, 0.25], ["S", "8f", 0.1606, 0.4233, 0.2496]], "relaxed_in": "r²SCAN", "before_relaxation": {"source": "a calculated one from the Open Quantum Materials Database", "space_group": "C2/c", "cell": {"a": 10.062, "b": 5.821, "c": 12.325, "beta": 105.88}, "sites": [["Sc", "8f", 0.1183, 0.0758, 0.1047], ["Sc", "8f", 0.2112, 0.0885, 0.3953], ["Ta", "8f", 0.0563, 0.4131, 0.9077], ["C", "4c", 0.25, 0.25, 0], ["C", "8f", 0.0792, 0.2629, 0.4999], ["S", "4e", 0, 0.9039, 0.25], ["S", "8f", 0.1608, 0.4232, 0.2495]]}}, "values": {"formation_energy_eV_per_atom": -1.397, "energy_above_hull_meV_per_atom": 92, "cohesive_energy_eV_per_atom": 6.71, "band_gap_eV": 0.0, "states_at_fermi_level_per_eV_per_atom": 0.37, "unenhanced_sommerfeld_coefficient_mJ_per_K2_per_mol_of_atoms": 0.88, "density_g_per_cm3": 6.46, "volume_Å3_per_atom": 14.43, "magnetic_order": "none", "formation_energy_with_spin_orbit_eV_per_atom": -1.394, "band_gap_with_spin_orbit_eV": 0.0, "states_at_fermi_level_with_spin_orbit_per_eV_per_atom": 0.37, "dimensions_of_bonding": 3, "is_polar": false, "nearest_neighbours_Å": {"Ta–C": 2.18, "Sc–C": 2.32, "Sc–S": 2.6}, "neighbours": {"Sc1 and Sc2": "3 C at 2.32 to 2.33 Å, 3 S at 2.60 to 2.66 Å, 4 Ta at 3.04 to 3.45 Å and 6 Sc at 3.11 to 3.46 Å [ScC₃S₃ octahedron, angles 81 to 96°]", "Ta": "3 C at 2.18 Å, 3 S (2 at 2.63 and 1 at 2.67 Å), 1 Ta at 2.96 Å and 8 Sc at 3.04 to 3.45 Å [TaC₃S₃ octahedron, angles 75 to 99°]", "C1": "2 Ta at 2.18 Å and 4 Sc (2 at 2.32 and 2 at 2.33 Å)", "C2": "2 Ta at 2.18 Å and 4 Sc (3 at 2.32 and 1 at 2.33 Å)", "S1 and S2": "4 Sc at 2.60 to 2.66 Å and 2 Ta at 2.63 to 2.67 Å"}, "lowest_mixture_of_other_formulas": [{"formula": "Sc6CS5", "space_group": "C2/m", "share_of_atoms": 0.6, "formation_energy_eV_per_atom": -1.96, "structure_is_from": "Alexandria"}, {"formula": "ScTa5C6", "space_group": "C2/m", "share_of_atoms": 0.4, "formation_energy_eV_per_atom": -0.783, "structure_is_from": "Alexandria"}], "energy_above_that_mixture_meV_per_atom": 92}, "notes_on_the_results": {"notes": ["Through its 3 C and 3 S, each Sc shares a face with 1 Sc, edges with 5 Sc and 4 Ta, and corners with 5 Sc (Sc–C/S–Sc 131 to 180°) and 4 Ta. Through its 3 C and 3 S, Ta shares a face with 1 Ta, edges with 8 Sc and 1 Ta, and corners with 8 Sc and 1 Ta (Ta–C–Ta 180°).", "The formation energy is relative to hcp Sc (ferromagnetic in r²SCAN, unlike the real metal; the moments lower that metal by about 40 meV per Sc atom), bcc Ta, graphite and orthorhombic S₈.", "No lower state came from starting with parallel or opposed spins."]}, "run_times": {"relaxation_and_ground_state": ["The learned potential PET-MAD, first guess at the structure, which DFT may not use (24 atoms): 13 s on 4 vCPUs (Intel Xeon).", "r²SCAN single point (24 atoms, 30 k-points, spin-polarised): 47 s on 4 vCPUs (Intel Xeon).", "r²SCAN single point, 11 runs: from 6 s (24 atoms, 100 k-points, spin-polarised, light settings) to 56 s (48 atoms, 50 k-points, spin-polarised, light settings) on 16 vCPUs, summing to 3.8 min.", "r²SCAN relaxation (24 atoms, 135 k-points, 6 steps): 43 s on 16 vCPUs (Intel Xeon).", "r²SCAN single point with band energies (24 atoms, 144 k-points, bands at 194 k-points): 47 s on 16 vCPUs (Intel Xeon).", "r²SCAN single point with density of states (24 atoms, 64 k-points, 512-point k-mesh for the density of states): 22 s on 16 vCPUs (Intel Xeon).", "r²SCAN+SOC single point with density of states (24 atoms, 64 k-points, 512-point k-mesh for the density of states): 2.2 min on 16 vCPUs (Intel Xeon).", "Together these used 2.2 vCPU-hours."]}}